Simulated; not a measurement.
{"formula": "Y2WO6", "space_group": "P2_12_12_1", "property": "point defect", "of": {"defect": "C on O's site", "site": ["O", "4a", 0.1831, 0.6374, 0.8194]}, "method": {"name": "HSE06 supercell at one k-point, with the atoms held where r²SCAN left them after a search in PBEsol, and corrected for its size", "program": "VASP 6.6.1, with our DFT code for the band gap and the permittivities, and pydefect 0.10.1 for the correction"}, "notes": ["The remaining notes are on the crystal's structure and ground state.", "A real form can lie above another if it is made at high pressure or temperature. DFT can also misrank two forms, as r²SCAN puts rutile above anatase, and hcp Co above bcc.", "In a wide-gap oxide of Ti, V, Nb, Ta, Mo or W, the gap in r²SCAN is typically 0 to 15% below the measured edge of absorption, by our tests."], "caution": "Some of these results are doubtful; see the notes after them.", "values": {"host_band_gap_eV": 4.99, "stable_charges": [4, 3, 2, 0, -2], "further_charges_may_be_stable": true, "transition_levels": [{"charges": "+4/+3", "above_valence_band_eV": 2.86, "below_conduction_band_eV": 2.12}, {"charges": "+3/+2", "above_valence_band_eV": 2.93, "below_conduction_band_eV": 2.05}, {"charges": "+2/0", "above_valence_band_eV": 3.1, "below_conduction_band_eV": 1.89}, {"charges": "0/-2", "above_valence_band_eV": 3.41, "below_conduction_band_eV": 1.58}]}, "structure": {"cell": {"a": 5.22, "b": 9.049, "c": 9.905}, "sites": [["Y", "4a", 0.0196, 0.103, 0.4656], ["Y", "4a", 0.0369, 0.2195, 0.8719], ["W", "4a", 0.0392, 0.495, 0.3471], ["O", "4a", 0.0827, 0.8439, 0.0307], ["O", "4a", 0.1749, 0.9528, 0.2965], ["O", "4a", 0.1831, 0.6374, 0.8194], ["O", "4a", 0.1932, 0.6392, 0.2365], ["O", "4a", 0.2307, 0.1129, 0.0679], ["O", "4a", 0.2525, 0.4102, 0.9936]], "relaxed_in": "r²SCAN", "starting_structure": "a measured one from the Crystallography Open Database"}, "ground_state": {"method": "r²SCAN", "program": "our DFT code", "energy_above_hull_meV_per_atom": 16, "magnetic_order": "none"}, "notes_on_the_results": {"notes": ["Charges from +4 to −2 were calculated, in a supercell of 72 atoms whose images lie 10.4 Å apart. There, at one mean-value k-point, away from Γ, VASP relaxed 27 defect structures with PBEsol, and then, with r²SCAN, the best at each charge that the defect held. A relaxation stops, often at its first step in the second functional, once it is predicted to gain under 4 meV more in the first or 8 meV in the second, and that gain is counted. One that runs out of steps may have up to 50 meV left. The size correction (after Kumagai and Oba) uses a static permittivity of 16.9 to 19.6 by axis. Of three sites it is on the one that is lowest at a charge of −2, by 0.29 and 0.70 eV in PBEsol. Its other charges were started only there, and on another site its levels may differ. Of the six sites that O has, only three were calculated.", "VASP then ran HSE06 on seven of the defect's structures and on the perfect cell, with the atoms held. Those are the states that were stable in r²SCAN or might become so, and the hybrid hasn't tested any other charge. The valence-band top is the perfect cell's highest level, moved by r²SCAN's step from its k-point to the true top, and the gap of 5.0 eV is HSE06's by our DFT code. These values leave out spin–orbit coupling, which narrows the ground state's gap by 0.08 eV.", "As the Fermi level rises through the gap, the defect's charge goes from +4 to +3, then +2, then 0, then −2. (+4/+3) lies 2.86 eV above the valence-band top and 2.12 eV below the conduction-band bottom. (+3/+2) lies 2.93 eV above the valence-band top and 2.05 eV below the conduction-band bottom. (+2/0) lies 3.10 eV above the valence-band top and 1.89 eV below the conduction-band bottom. It takes more than one electron at once (negative U), and there the charge +1 lies 0.32 eV higher. (0/−2) lies 3.41 eV above the valence-band top and 1.58 eV below the conduction-band bottom. It takes more than one electron at once (negative U), and there the charge −1 lies 0.28 eV higher.", "Counting from the valence-band top, the study from r²SCAN's energies, in the same gap, has (+4/+3) at 2.78 eV; (+3/+2) at 2.90 eV; (+2/0) at 2.91 eV; (0/−2) at 3.37 eV.", "At a charge of −2, it has 1 W at 1.80 Å and 2 Y at 2.35 to 2.51 Å, where O had 1 W at 1.90 Å and 2 Y at 2.34 to 2.40 Å, and lies 0.3 Å off the site. At a charge of 0, it has 1 O at 1.56 Å, 1 W at 1.89 Å and 1 Y at 2.50 Å, where O had 1 W at 1.90 Å and 2 Y at 2.34 to 2.40 Å (of which 1 Y is now 2.68 Å away), and lies 0.6 Å off the site. At a charge of +2, it has 2 O at 1.34 to 1.44 Å, 1 W at 1.88 Å and 1 Y at 2.53 Å, where O had 1 W at 1.90 Å and 2 Y at 2.34 to 2.40 Å (of which 1 Y is now 3.23 Å away), and lies 1.0 Å off the site, and one O atom has moved 1.6 Å towards the defect's site. At a charge of +3, with one unpaired electron and 51% of the atoms' spin on one W, it has 2 O at 1.30 to 1.34 Å and 1 W at 1.95 Å, where O had 1 W at 1.90 Å and 2 Y at 2.34 to 2.40 Å (of which 2 Y are now 2.75 to 3.39 Å away), and lies 1.1 Å off the site, and one O atom has moved 1.7 Å towards the defect's site. At a charge of +4, it has 2 O at 1.27 to 1.30 Å and 1 W at 2.03 Å, where O had 1 W at 1.90 Å and 2 Y at 2.34 to 2.40 Å (of which 2 Y are now 2.92 to 3.72 Å away), and lies 1.4 Å off the site, and one O atom has moved 1.7 Å towards the defect's site.", "At a charge of +4, HSE06 leaves a force of 1.4 eV/Å, net of any in the perfect cell, on an atom, so that state might gain up to some tenths of an eV by relaxing.", "No charge more positive than +4 was calculated, though it may reach one, so a level may be missing. Only the nearest neighbours are listed, so longer bonds may be left out.", "The charge +3 is stable by only 0.04 eV, which is within this method's error, so it may not be stable at all. In such a compound of W, HSE06's gap may be too wide as well as too narrow, and the levels' depths err with it.", "The remaining notes are on the crystal's structure and ground state.", "The crystal lies 16 meV per atom above another structure of this formula, one from the Materials Project in space group P2/c."], "on_the_method": {"known_error": "Only two deep acceptors' levels were checked, which were 0.06 and 0.13 eV deeper than measured."}}, "run_times": {"this_property": ["Our DFT code, r²SCAN single point (36 atoms, 24 k-points): 27 s on 4 vCPUs (AMD EPYC).", "Our DFT code, HSE06 single point with band energies (36 atoms, 12 k-points, bands at 3 k-points): 3.7 min on 16 vCPUs (AMD EPYC).", "Our DFT code, r²SCAN single point with band energies (36 atoms, 54 k-points, bands at 4 k-points): 15 s on 16 vCPUs (AMD EPYC).", "Our DFT code, r²SCAN DFPT Γ-point phonons, permittivity and Born charges with their ground state (36 atoms, 24 k-points, further k-points of its own for the field's response): 2.8 min on 16 vCPUs (AMD EPYC).", "pydefect, finite-size charge corrections, 34 runs: 2 to 3 s each on 4 vCPUs (AMD EPYC), summing to 72 s.", "Its runs, timed or not, include those on the perfect crystal, and the semilocal search for the defect's structures."]}}